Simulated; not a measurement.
{"formula": "Rb2KMnH6", "space_group": "Fm-3m", "property": "relaxed structure and formation energy", "method": {"name": "r²SCAN", "program": "dft", "known_error": "On compounds other than oxides and halides in our tests, it missed measured formation enthalpies by 0.06 eV per atom and volumes by 1.6% on average. Its competing phases and elements may have used any of our builds. Put on one zero, their energies agreed within 0.13 meV per atom in nine of ten, but about one magnetic run in fifty ended in another state."}, "notes": ["A learned potential took the relaxation's first steps, and DFT finished it. No distortion of lower symmetry was looked for, except any that an order of spins or orbitals brings, so the crystal may be unstable against one.", "The hull is built from a list of measured and predicted phases of these elements, in the same method. Most of those were relaxed by a learned potential and then loosely by DFT, which in a few left the potential's cell as it was.", "In our tests the cohesive energies of 22 transition metals missed by 0.4 eV per atom on average, and a compound carries its elements' errors in proportion.", "The formation energy leaves out zero-point energy, which matters with so much hydrogen.", "The formation energy is relative to bcc Rb, bcc K, antiferromagnetic δ-Mn (lower in r²SCAN than its usual form) and H₂ molecules.", "Our list of phases has no other structure of this formula, so none was compared.", "r²SCAN can choose the wrong magnetic order, or give one to a crystal that really has none."], "caution": "Some of these results are doubtful; see the notes after them.", "values": {"formation_energy_eV_per_atom": -0.221, "energy_above_hull_meV_per_atom": 10, "cohesive_energy_eV_per_atom": 2.18, "band_gap_eV": 0.51, "gap_is_direct": true, "least_direct_gap_eV": 0.51, "density_g_per_cm3": 2.88, "volume_Å3_per_atom": 15.6, "magnetic_order": "ferromagnetic", "kind_of_order_is_decided_in_this_method": false, "net_moment_μB_per_formula_unit": 2.0, "dimensions_of_bonding": 3, "is_polar": false, "nearest_neighbours_Å": {"Mn–H": 1.67, "K–H": 2.6, "Rb–H": 3.06}, "neighbours": {"Rb": "12 H at 3.06 Å [distorted RbH₁₂ cuboctahedron]", "K": "6 H at 2.60 Å [KH₆ octahedron]", "Mn": "6 H at 1.67 Å [MnH₆ octahedron]", "H": "1 Mn at 1.67 Å, 1 K at 2.60 Å and 4 Rb at 3.06 Å"}, "shortest_distances_of_other_pairs_Å": {"Rb–K": 3.7, "Rb–Mn": 3.7}, "lowest_mixture_of_other_formulas": [{"formula": "Rb3MnH5", "space_group": "I4/mcm", "share_of_atoms": 0.45, "formation_energy_eV_per_atom": -0.236, "structure_is_from": "the Materials Project"}, {"formula": "K2MnH6", "space_group": "Fm-3m", "share_of_atoms": 0.225, "formation_energy_eV_per_atom": -0.215, "structure_is_from": "Alexandria"}, {"formula": "Rb2MnH6", "space_group": "Fm-3m", "share_of_atoms": 0.225, "formation_energy_eV_per_atom": -0.212, "structure_is_from": "Alexandria"}, {"formula": "KH", "space_group": "Fm-3m", "share_of_atoms": 0.1, "formation_energy_eV_per_atom": -0.292, "structure_is_from": "the Materials Project"}], "energy_above_that_mixture_meV_per_atom": 10}, "structure": {"cell": {"a": 8.546}, "sites": [["Rb", "8c", 0.25, 0.25, 0.25], ["K", "4a", 0, 0, 0], ["Mn", "4b", 0.5, 0.5, 0.5], ["H", "24e", 0.3041, 0, 0]], "relaxed_in": "r²SCAN", "before_relaxation": {"source": "a calculated one from the Alexandria database", "space_group": "Fm-3m", "cell": {"a": 8.554}, "sites": [["Rb", "8c", 0.25, 0.25, 0.25], ["K", "4a", 0, 0, 0], ["Mn", "4b", 0.5, 0.5, 0.5], ["H", "24e", 0.3038, 0, 0]]}}, "notes_on_the_results": {"notes": ["The magnetic order is undecided, since no other order was obtained on this structure.", "A distortion to a lower symmetry strains the crystal by up to 0.3% and shifts atoms by up to 0.01 Å, which is averaged out in the structure that is given.", "The band gap is direct, at X. Both edges of the gap belong to the minority spin. The valence bands are as high at W, to within 0.01 eV.", "Without a U, the gap in r²SCAN of a compound with moments on an open d shell can be several times too narrow."]}, "run_times": {"relaxation_and_ground_state": ["The learned potential PET-OMat, first guess at the structure, which DFT may not use (10 atoms): 9 s on 4 vCPUs (AMD EPYC).", "r²SCAN single point, 5 runs (spin-polarised): from 8 s (10 atoms, 6×6×6 k-mesh, light settings) to 4.2 min (20 atoms, 108 k-points, light settings) on 4 vCPUs (Intel Xeon), summing to 7.2 min.", "r²SCAN single point, 3 runs (20 atoms, spin-polarised): from 34 s (108 k-points) to 66 s (108 k-points, light settings) on 16 vCPUs (Intel Xeon), summing to 2.3 min.", "r²SCAN relaxation, 7 runs (spin-polarised): from 9 s (10 atoms, 6×6×6 k-mesh, 3 steps) to 1.7 min (20 atoms, 256 k-points, 4 steps) on 16 vCPUs (Intel Xeon), summing to 8.2 min.", "r²SCAN single point, 3 runs (10 atoms, 6×6×6 k-mesh): from 7 s (light settings) to 20 s (spin-polarised) on 4 vCPUs (Intel Xeon), summing to 34 s.", "r²SCAN single point, 2 runs (20 atoms, 108 k-points, spin-polarised, light settings): 9 s each on 16 vCPUs (Intel Xeon).", "r²SCAN single point with band energies (10 atoms, 6×6×6 k-mesh, bands at 95 k-points, spin-polarised): 12 s on 16 vCPUs (Intel Xeon).", "r²SCAN single point with band energies, 2 runs (10 atoms, 6×6×6 k-mesh, spin-polarised): 20 s (bands at 13 k-points) and 25 s (bands at 25 k-points) on 4 vCPUs (Intel Xeon).", "Together these used 3.5 vCPU-hours."]}}